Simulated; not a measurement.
{"formula": "BaAg2U2S7", "space_group": "I4/mmm", "property": "Bader charges", "method": {"name": "r²SCAN+rVV10, with Bader's analysis of the density", "program": "our DFT code", "known_error": "In our tests on over 100 crystals, our DFT code's and VASP's mean charges of an element differed by 0.01 e in the median, and by about 0.3 e at most, in perchlorates, where our DFT code's match a calculation with all the electrons."}, "notes": ["Sites are numbered by element in the order of the structure's list, and are given only where an element's atoms differ by 0.05 e or more.", "A Bader charge is not an oxidation state: in a salt it's usually smaller, and in an alloy it also counts how the atoms share the space.", "Our own script averages the atoms' charges, and gives any maximum of the density on a bond between two like atoms of a non-metal or metalloid to those atoms.", "Electrons between the atoms, as in an electride, count as an atom's unless the density has a maximum there.", "The values leave out spin–orbit coupling.", "The remaining notes are on the crystal's structure and ground state.", "A partly filled 5f shell has several states in r²SCAN, and a calculation can end in one that is up to 0.1 eV per atom above the lowest, with another gap and another ranking of the magnetic orders. An order of the 5f electrons can distort a crystal far more here than it really does: in our tests it strained a cubic one by 3.5%.", "The ground state's moments on uranium are the spins alone, without the orbital moments that spin–orbit coupling brings. The real moments on uranium, and their order, may be quite different, or they may vanish.", "r²SCAN puts the filled 5f levels of uranium too high and the empty ones too low, which can close a gap.", "r²SCAN+rVV10 can give a metal moments that are too large, or that the real one lacks, and can choose the wrong order."], "caution": "The crystal's structure or ground state is in some doubt; see the notes after the results.", "values": {"mean_charges_e": {"Ag": 0.49, "Ba": 1.58, "U": 2.15, "S": -0.98}, "charges_of_unlike_sites_e": {"S1": -1.04, "S2": -0.81, "S3": -1.05}, "mean_basin_volumes_Å3": {"Ag": 17.2, "Ba": 28.2, "U": 18.1, "S": 26.2}}, "structure": {"cell": {"a": 5.267, "c": 20.339}, "sites": [["Ag", "4d", 0, 0.5, 0.25], ["Ba", "2a", 0, 0, 0], ["U", "4e", 0, 0, 0.3725], ["S", "2b", 0, 0, 0.5], ["S", "4e", 0, 0, 0.2482], ["S", "8g", 0, 0.5, 0.1117]], "relaxed_in": "r²SCAN+rVV10", "starting_structure": "a calculated one from the Alexandria database"}, "ground_state": {"method": "r²SCAN+rVV10", "program": "our DFT code", "energy_above_hull_meV_per_atom": 25, "magnetic_order": "antiferromagnetic"}, "notes_on_the_results": {"notes": ["The remaining notes are on the crystal's structure and ground state.", "The crystal's relaxation moved far from the starting structure.", "The crystal's relaxation began in space group Immm with 12 atoms in the primitive cell, and ended within 0.03 Å of the higher symmetry of space group I4/mmm.", "The ground state's bands, in r²SCAN+rVV10, touch or overlap only slightly, and that functional can close a real gap.", "Spin–orbit coupling takes the ground state's density of states at the Fermi level from 0.14 to 0.20 per eV per atom."]}, "run_times": {"this_property": ["Our DFT code, r²SCAN+rVV10 single point with Bader charges (24 atoms, 200 k-points, spin-polarised): 3.6 min on 16 vCPUs (Intel Xeon)."]}}